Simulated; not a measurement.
{"formula": "La5Bi3Br", "space_group": "P6_3/mcm", "property": "relaxed structure and formation energy", "method": {"name": "r²SCAN+rVV10", "program": "our DFT code", "known_error": "On compounds with a large volume per atom in our tests, it missed measured formation enthalpies by 0.06 eV per atom and volumes by 1.7% on average. Its competing phases and elements may have used one too. Put on one zero, their energies agreed within 0.13 meV per atom in nine of ten, but about one magnetic run in fifty ended in another state."}, "notes": ["A learned potential took the relaxation's first steps, and DFT finished it. No distortion of lower symmetry was looked for, except any that an order of spins or orbitals brings, so the crystal may be unstable against one.", "The values with spin–orbit coupling rest on a further run, with no atom moved and the spins started along c. All the others leave it out. In our tests on six compounds, our DFT code and VASP differed by 0.01 eV per atom on average in the coupling's effect on the formation energy.", "The hull is built from a list of measured and predicted phases of these elements, in the same method. Most of those were relaxed by a learned potential and then loosely by DFT, which in a few left the potential's cell as it was.", "Without spin–orbit coupling, which lowers free atoms of Tl, Pb, Bi and Po, the cohesive energy is too high.", "The states at the Fermi level are averaged over about 0.1 eV.", "A label such as La1 counts that element's sites, in the structure's order.", "Our list of phases has no other structure of this formula, so none was compared."], "caution": "Some of these results are doubtful; see the notes after them.", "structure": {"cell": {"a": 9.781, "c": 6.806}, "sites": [["La", "4d", "1/3", "2/3", 0], ["La", "6g", 0.2736, 0, 0.25], ["Bi", "6g", 0.6179, 0, 0.25], ["Br", "2b", 0, 0, 0]], "relaxed_in": "r²SCAN+rVV10", "before_relaxation": {"source": "a measured one from the Crystallography Open Database", "space_group": "P6_3/mcm", "cell": {"a": 9.742, "c": 6.795}, "sites": [["La", "4d", "1/3", "2/3", 0], ["La", "6g", 0.2728, 0, 0.25], ["Bi", "6g", 0.6171, 0, 0.25], ["Br", "2b", 0, 0, 0]]}}, "values": {"formation_energy_eV_per_atom": -1.305, "energy_above_hull_meV_per_atom": 0, "cohesive_energy_eV_per_atom": 4.67, "band_gap_eV": 0.0, "states_at_fermi_level_per_eV_per_atom": 0.54, "unenhanced_sommerfeld_coefficient_mJ_per_K2_per_mol_of_atoms": 1.26, "density_g_per_cm3": 8.25, "volume_Å3_per_atom": 31.33, "magnetic_order": "antiferromagnetic", "kind_of_order_is_decided_in_this_method": false, "net_moment_μB_per_formula_unit": 0.0, "formation_energy_with_spin_orbit_eV_per_atom": -1.286, "band_gap_with_spin_orbit_eV": 0.0, "states_at_fermi_level_with_spin_orbit_per_eV_per_atom": 0.54, "dimensions_of_bonding": 3, "is_polar": false, "nearest_neighbours_Å": {"La–Br": 3.17, "La–Bi": 3.34, "La–La": 3.4}, "neighbours": {"La1": "8 La (2 at 3.40 and 6 at 3.97 Å) and 6 Bi at 3.49 Å", "La2": "2 Br at 3.17 Å, 5 Bi (2 at 3.34, 1 at 3.37 and 2 at 3.56 Å) and 4 La at 3.97 Å", "Bi": "9 La at 3.34 to 3.56 Å", "Br": "6 La at 3.17 Å [BrLa₆ octahedron, angles 86 to 94°]"}, "lowest_mixture_of_other_formulas": [{"formula": "La6Bi5Br", "space_group": "C2/m", "share_of_atoms": 0.533, "formation_energy_eV_per_atom": -1.371, "structure_is_from": "Alexandria"}, {"formula": "La2Bi", "space_group": "I4/mmm", "share_of_atoms": 0.333, "formation_energy_eV_per_atom": -0.93, "structure_is_from": "the Materials Project"}, {"formula": "LaBr", "space_group": "P6_3/mmc", "share_of_atoms": 0.133, "formation_energy_eV_per_atom": -1.605, "structure_is_by_analogy": true}], "energy_above_that_mixture_meV_per_atom": -50}, "measured": ["Measured at an unlisted temperature: a = 9.742 Å and c = 6.795 Å (Zheng et al., Journal of Alloys and Compounds 347, 79, 2002; COD 1532440). The relaxed volume is 1.0% larger. In the measured cell, the relaxed fractional coordinates put every atom within 0.01 Å of its measured place.", "Measured: volume 31.03 Å³/atom (diffraction)."], "notes_on_the_results": {"notes": ["The formation energy is relative to double hcp La, rhombohedral Bi and solid Br₂.", "The relaxed crystal is itself among the listed phases, one from the Materials Project, and the Materials Project or the COD lists a sample in its space group.", "The magnetic order is undecided, since the lowest states are too close to rank with confidence. Only some starts reach its moments, and DFT often gives such a metal moments that the real one lacks, so this one's may not be real."]}, "run_times": {"relaxation_and_ground_state": ["Our DFT code, r²SCAN+rVV10 single point, 2 runs (18 atoms): 18 s (80 k-points, light settings) and 62 s (36 k-points, spin-polarised) on 4 vCPUs (AMD EPYC).", "Our DFT code, r²SCAN+rVV10 single point, 19 runs: from 17 s (18 atoms, 80 k-points, spin-polarised, light settings) to 82 s (18 atoms, 200 k-points, spin-polarised) on 16 vCPUs (AMD EPYC), summing to 13 min.", "Our DFT code, r²SCAN+rVV10 relaxation, 2 runs (18 atoms, 96 k-points): 19 s (3 steps) and 38 s (spin-polarised, 5 steps) on 16 vCPUs (AMD EPYC).", "Our DFT code, r²SCAN+rVV10 single point (18 atoms, 200 k-points, spin-polarised): 3.4 min on 16 vCPUs (AMD EPYC).", "Our DFT code, r²SCAN+rVV10 single point with band energies (18 atoms, 200 k-points, bands at 68 k-points, spin-polarised): 4.9 min on 16 vCPUs (AMD EPYC).", "Our DFT code, r²SCAN+rVV10 single point with band energies (18 atoms, 200 k-points, bands at 68 k-points, spin-polarised): 2.6 min on 16 vCPUs (AMD EPYC).", "Our DFT code, r²SCAN+rVV10 single point with density of states (18 atoms, 45 k-points, 360-point k-mesh for the density of states, spin-polarised): 75 s on 16 vCPUs (AMD EPYC).", "Our DFT code, r²SCAN+rVV10+SOC single point with density of states (18 atoms, 45 k-points, 360-point k-mesh for the density of states): 13 min on 16 vCPUs (AMD EPYC).", "Together these used 11 vCPU-hours."]}}